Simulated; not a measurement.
{"formula": "Y3Sb5O12", "space_group": "I-43m", "property": "orbital make-up of the electronic states", "method": {"name": "r²SCAN, with Löwdin's projections of the states", "program": "our DFT code", "known_error": "In our tests on 61 crystals, our DFT code and VASP agreed within 0.05 eV on a centre and 1 point on a share nine times in ten, but another choice of orbitals often changes a share by 10 to 60% of itself, and typically moves a centre by 0.1 eV, or by 0.3 for an early metal's d and 0.7 for a metal's p."}, "notes": ["Our DFT code projects the states on free atoms' orbitals, made orthogonal by Löwdin's method, and our own script averages over energy, so counts and shares are approximate.", "A shell's centre is the mean energy of the middle 80% of its filled states, over all its element's atoms, and its marks are the means around their 10% and 90% points. Its count includes its share of the bonds, so a formally empty shell has one too.", "What a shell has below the lowest energy that is counted, as in the 2s bands of N, O and F, is left out, so its count can be short.", "Energies are from the valence-band top, and states are counted down to −12 eV, or −17 for Sb 5s. A shell may have gaps between its marks, so its centre is a mean and needn't be a level. Weight in a distant band can pull a mark far out, and the centre too.", "The shares of the highest filled and the lowest empty state are means over any states that are degenerate with them. Those within 0.3 eV can differ, since a flatter band nearby can outweigh that state.", "The rest of the states lies in shells that aren't named, such as most elements' outer s, or in no orbital, as between the atoms. Most metals' empty p shells aren't projected on, so their neighbours' counts and shares take in part of that weight.", "The d shell of Y is wide enough to take in part of the neighbours' states, so its weight in the filled states can be too high.", "These states are calculated without spin–orbit coupling, which would split Sb 5p.", "The remaining notes are on the crystal's structure and ground state.", "The gap in r²SCAN is typically 20 to 30% too narrow, by our tests."], "values": {"filled_shells": {"Y 4d": {"electrons_per_atom": 1.1, "centre_eV": -3.28, "lower_mark_eV": -5.6, "upper_mark_eV": -1.5}, "Sb 5s": {"electrons_per_atom": 1.5, "centre_eV": -5.96, "lower_mark_eV": -8.8, "upper_mark_eV": -0.3}, "Sb 5p": {"electrons_per_atom": 1.6, "centre_eV": -3.31, "lower_mark_eV": -5.4, "upper_mark_eV": -0.3}, "O 2p": {"electrons_per_atom": 5.0, "centre_eV": -2.82, "lower_mark_eV": -5.7, "upper_mark_eV": -1.1}}, "shares_within_0.3_eV_of_the_valence_band_top_percent": {"O 2p": 52, "Sb 5p": 22, "Sb 5s": 22, "Y 4d": 1, "the rest": 3}, "shares_within_0.3_eV_of_the_conduction_band_bottom_percent": {"Sb 5p": 53, "O 2p": 16, "Y 4d": 8, "Sb 5s": 6, "the rest": 17}, "shares_of_the_highest_filled_state_percent": {"O 2p": 53, "Sb 5s": 23, "Sb 5p": 21, "the rest": 3}, "shares_of_the_lowest_empty_state_percent": {"Sb 5p": 54, "O 2p": 17, "Sb 5s": 5, "Y 4d": 5, "the rest": 18}}, "structure": {"cell": {"a": 10.788}, "sites": [["Y", "12d", 0.25, 0.5, 0], ["Sb", "8c", 0.2424, 0.2424, 0.2424], ["Sb", "12e", 0.2825, 0, 0], ["O", "24g", 0.0999, 0.0999, 0.3968], ["O", "24g", 0.1394, 0.1394, 0.6606]], "relaxed_in": "r²SCAN", "starting_structure": "a calculated one from the Materials Project"}, "ground_state": {"method": "r²SCAN", "program": "our DFT code", "energy_above_hull_meV_per_atom": 0, "magnetic_order": "none"}, "run_times": {"this_property": ["Our DFT code, r²SCAN single point with density of states (40 atoms, 4×4×4 k-mesh, 8×8×8 k-mesh for the density of states): 94 s on 16 vCPUs (AMD EPYC)."]}}